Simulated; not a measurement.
{"formula": "ScHf3Ir4", "space_group": "Pmmm", "property": "relaxed structure and formation energy", "method": {"name": "r²SCAN", "program": "dft", "known_error": "On alloys and other crystals with few anions or none in our tests, it missed measured formation enthalpies by 0.05 eV per atom and volumes by 1.5% on average. Its competing phases and elements may have used any of our builds. Put on one zero, their energies agreed within 0.13 meV per atom in nine of ten, but about one magnetic run in fifty ended in another state."}, "notes": ["A learned potential took the relaxation's first steps, and DFT finished it. No distortion of lower symmetry was looked for, except any that an order of spins or orbitals brings, so the crystal may be unstable against one.", "The values with spin–orbit coupling rest on a further run, with no atom moved. All the others leave it out.", "The hull is built from a list of measured and predicted phases of these elements, in the same method. Most of those were relaxed by a learned potential and then loosely by DFT, which in a few left the potential's cell as it was.", "In our tests the cohesive energies of 22 transition metals missed by 0.4 eV per atom on average, and a compound carries its elements' errors in proportion.", "The states at the Fermi level are averaged over about 0.1 eV.", "A label such as Hf1 counts that element's sites, in the structure's order.", "The formation energy is relative to hcp Sc (ferromagnetic in r²SCAN, unlike the real metal; the moments lower that metal by about 40 meV per Sc atom), hcp Hf and fcc Ir.", "Our list of phases has no other structure of this formula, so none was compared."], "values": {"formation_energy_eV_per_atom": -1.002, "energy_above_hull_meV_per_atom": 68, "cohesive_energy_eV_per_atom": 7.45, "band_gap_eV": 0.0, "states_at_fermi_level_per_eV_per_atom": 0.66, "unenhanced_sommerfeld_coefficient_mJ_per_K2_per_mol_of_atoms": 1.55, "density_g_per_cm3": 16.33, "volume_Å3_per_atom": 17.15, "magnetic_order": "none", "formation_energy_with_spin_orbit_eV_per_atom": -0.998, "band_gap_with_spin_orbit_eV": 0.0, "states_at_fermi_level_with_spin_orbit_per_eV_per_atom": 0.64, "dimensions_of_bonding": 3, "is_polar": false, "nearest_neighbours_Å": {"Hf–Ir": 2.8, "Sc–Ir": 2.83}, "neighbours": {"Sc": "8 Ir (4 at 2.83 and 4 at 2.84 Å), 4 Hf at 3.09 Å and 2 Sc at 3.55 Å", "Hf1": "8 Ir (4 at 2.81 and 4 at 2.83 Å) and 6 Hf (4 at 3.13 and 2 at 3.55 Å)", "Hf2": "8 Ir (2 at 2.80, 4 at 2.83 and 2 at 2.85 Å), 2 Sc at 3.09 Å and 4 Hf (2 at 3.13 and 2 at 3.55 Å)", "Ir1": "4 Hf at 2.80 Å, 4 Sc at 2.83 Å and 4 Ir at 3.12 Å", "Ir2": "8 Hf (4 at 2.83 and 4 at 2.85 Å) and 4 Ir at 3.09 Å", "Ir3": "6 Hf (2 at 2.81 and 4 at 2.83 Å), 2 Sc at 2.84 Å and 4 Ir (2 at 3.09 and 2 at 3.12 Å)"}, "lowest_mixture_of_other_formulas": [{"formula": "HfIr", "space_group": "Cmcm", "share_of_atoms": 0.75, "formation_energy_eV_per_atom": -1.053, "structure_is_by_analogy": true}, {"formula": "ScIr", "space_group": "Pm-3m", "share_of_atoms": 0.25, "formation_energy_eV_per_atom": -1.122, "structure_is_from": "the Materials Project"}], "energy_above_that_mixture_meV_per_atom": 68}, "structure": {"cell": {"a": 3.552, "b": 4.397, "c": 8.786}, "sites": [["Sc", "1a", 0, 0, 0], ["Hf", "1c", 0, 0, 0.5], ["Hf", "2r", 0, 0.5, 0.2467], ["Ir", "1f", 0.5, 0.5, 0], ["Ir", "1h", 0.5, 0.5, 0.5], ["Ir", "2s", 0.5, 0, 0.2524]], "relaxed_in": "r²SCAN", "before_relaxation": {"source": "a calculated one from the Alexandria database", "space_group": "Pmmm", "cell": {"a": 3.525, "b": 4.446, "c": 8.878}, "sites": [["Sc", "1a", 0, 0, 0], ["Hf", "1c", 0, 0, 0.5], ["Hf", "2r", 0, 0.5, 0.2459], ["Ir", "1f", 0.5, 0.5, 0], ["Ir", "1h", 0.5, 0.5, 0.5], ["Ir", "2s", 0.5, 0, 0.2529]]}}, "notes_on_the_results": {"notes": ["No lower state came from starting with parallel or opposed spins."]}, "run_times": {"relaxation_and_ground_state": ["The learned potential PET-MAD, first guess at the structure, which DFT may not use (8 atoms): 9 s on 4 vCPUs (AMD EPYC).", "r²SCAN single point, 10 runs (8 atoms): from 10 s (64 k-points, spin-polarised) to 41 s (240 k-points, spin-polarised, light settings) on 4 vCPUs, summing to 4.3 min.", "r²SCAN single point, 2 runs (16 atoms, 120 k-points, spin-polarised, light settings): 11 s each on 16 vCPUs (AMD EPYC).", "r²SCAN relaxation, 2 runs (8 atoms): 10 s (252 k-points, 5 steps) and 13 s (640 k-points, 4 steps) on 16 vCPUs (AMD EPYC).", "r²SCAN single point with band energies (8 atoms, 336 k-points, bands at 300 k-points): 11 s on 16 vCPUs (AMD EPYC).", "r²SCAN single point with density of states (8 atoms, 128 k-points, 1,024-point k-mesh for the density of states): 24 s on 4 vCPUs (Intel Xeon).", "r²SCAN+SOC single point with density of states (8 atoms, 128 k-points, 1,024-point k-mesh for the density of states): 26 s on 16 vCPUs (AMD EPYC).", "Together these used 41 vCPU-minutes."]}}